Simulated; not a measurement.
{"formula": "MnS", "space_group": "F-43m", "property": "the optical frequencies, with the atoms that move in each", "method": {"name": "lattice dynamics at Γ, starting from the crystal as relaxed in r²SCANh", "program": "our DFT code", "run_in": "r²SCANh", "as_run": ["Our DFT code calculated the vibrations at Γ from displacements in r²SCANh, for the relaxed crystal, in its magnetic order and averaged over that order's domains. The force constants come from a coarser k-mesh than usual, on which soft polar vibrations come out too soft."], "in_general": "The harmonic frequencies at the zone centre of the primitive cell are calculated in the ground state's own method and magnetic order, for a metal or an insulator. They leave out the longitudinal shift, anharmonicity and the rest of the zone, so they can't show that a crystal is stable. Against 15 or more crystals' measurements, r²SCAN's and HSE06's highest frequency was typically 2 or 3% off, more if soft. Our DFT code gives the force constants, or VASP the forces on displaced atoms, from which our own scripts take them. The scripts impose the crystal's symmetry and the acoustic sum rule, and find the modes."}, "notes": ["Our DFT code calculated the vibrations at Γ from displacements in r²SCANh, for the relaxed crystal, in its magnetic order and averaged over that order's domains. The force constants come from a coarser k-mesh than usual, on which soft polar vibrations come out too soft."], "values": {"lowest_optical_vibration_at_Γ_in_cm⁻¹": 283, "highest_vibration_at_Γ_without_the_longitudinal_shift_in_cm⁻¹": 283}, "structure": {"cell": {"a": 5.585}, "sites": [["Mn", "4a", 0, 0, 0], ["S", "4c", 0.25, 0.25, 0.25]], "relaxed_in": "r²SCANh", "starting_structure": "a measured one from the Crystallography Open Database"}, "notes_on_the_results": {"notes": ["Optical vibrations at Γ in cm⁻¹: 283 (×3). Its kinetic energy is 63% S and 37% Mn. In a polar crystal these are the transverse frequencies.", "Each element's frequency in cm⁻¹, if one of its atoms moved in every primitive cell, all in step, with the other atoms held, as a root mean square over sites and directions: Mn 172 and S 225. That leaves out the forces between an atom and its own copies, the nearest 3.9 Å away, so an atom that moved alone could be far faster. The root mean square of all the frequencies at Γ, with the three acoustic ones as zero, is 200 cm⁻¹."]}, "run_times": {"this_calculation": ["Our DFT code, r²SCANh finite-difference Γ-point phonons with their ground state (8 atoms, 3×3×3 k-mesh, spin-polarised): 22 min on 16 vCPUs (Intel Xeon)."]}}